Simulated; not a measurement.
{"formula": "Sr2NiO4", "space_group": "Fd-3m", "property": "lattice thermal conductivity", "of": {"temperature_K": 300}, "method": {"name": "harmonic phonons by finite displacements in r²SCAN+U", "program": "Our DFT code for the forces and phonopy 4.13 for the interpolation, with our own scripts for the force constants and sums", "known_error": "In our tests of r²SCAN, 11 of 136 crystals with a measured structure had an imaginary mode, and in 7 crystals whose lowest mode was at 20i to 73i cm⁻¹, VASP's lay within 9 cm⁻¹ of it."}, "notes": ["The electrons are smeared by 0.15 eV, which weakens any anomaly that comes from the Fermi surface.", "r²SCAN can invent an imaginary mode in a magnetic metal: in our test it gave a stable ferromagnet (hcp Co) a large one, in two programs.", "The k-points can move a metal's low modes far: in our tests a denser mesh raised one by half in one metal, and made a large imaginary one real in another.", "The remaining notes are on the crystal's structure and ground state.", "r²SCAN+U can choose the wrong magnetic order, or give one to a crystal that really has none."], "caution": "Some of these results are doubtful; see the notes after them.", "structure": {"origin_choice": 2, "cell": {"a": 9.508}, "sites": [["Sr", "16c", 0, 0, 0], ["Ni", "8b", 0.375, 0.375, 0.375], ["O", "32e", 0.2619, 0.2619, 0.2619]], "relaxed_in": "r²SCAN+U (U = 2.4 eV on Ni)", "starting_structure": "a calculated one from the Open Quantum Materials Database"}, "values": {"conductivity_W_per_m_K": null}, "ground_state": {"method": "r²SCAN+U", "program": "our DFT code", "energy_above_hull_meV_per_atom": 444, "magnetic_order": "ferromagnetic"}, "notes_on_the_results": {"notes": ["No conductivity was calculated, since the Boltzmann equation needs every phonon to be real.", "The imaginary modes weren't calculated again with more k-points, although too few can make one where the bands are steep.", "There are imaginary modes at 3 of the 3 wavevectors that were calculated. The lowest calculated mode is 54i cm⁻¹ at L. It has 86% of its kinetic energy on Sr and 14% on O, and moves the atoms mostly across the wavevector. Sr moves furthest. So the crystal, as calculated, would distort at 0 K, unless zero-point motion prevents it. Heat can make such a structure stable, which harmonic phonons can't show.", "The remaining notes are on the crystal's structure and ground state.", "Another structure of this formula, one built by analogy with a form of Sr₂FeO₄, in space group I4/mmm, lies 411 meV per atom below the crystal.", "The Ni ions lie on a symmetry axis and, by a rough count from the net moment, may have their d level partly filled. Uniform strains that split it led to no clearly lower state, but no run started from a Jahn–Teller distortion that alternates from ion to ion. So r²SCAN+U could have missed a gap that needs such a distortion, or an order of the orbitals or charges.", "The crystal comes out as a metal with its U, which suits insulators: a U favours moments, and an order of charges or orbitals that would open a gap can be missed."]}, "run_times": {"this_property": ["Our DFT code, r²SCAN+U single point (14 atoms, 6×6×6 k-mesh, spin-polarised): 27 s on 4 vCPUs (AMD EPYC).", "Our DFT code, r²SCAN+U single point, 14 runs (spin-polarised): from 34 s (14 atoms, 6×6×6 k-mesh) to 1.7 min (28 atoms, 108 k-points) on 16 vCPUs (AMD EPYC), summing to 17 min.", "phonopy, phonon spectrum and thermal properties from given force constants (14 atoms): 2 s on 4 vCPUs (AMD EPYC).", "phonopy, phonon density of states from given force constants (14 atoms): 2 s on 4 vCPUs (AMD EPYC).", "Together these used 4.7 vCPU-hours."]}}